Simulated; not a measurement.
{"formula": "Hg4SiSe6", "space_group": "Cc", "property": "electric field gradients and quadrupole couplings", "method": {"name": "r²SCAN+rVV10", "program": "dft", "known_error": "These runs use's own PAW data, which differ from the ground state's."}, "notes": ["The gradients are for atoms at rest. Vzz is the tensor's principal value of largest size. A coupling is the size of eQVzz/h, for the isotope's tabulated quadrupole moment Q (Stone, IAEA, INDC(NDS)-0833, 2021). A site's number counts its element's sites in the structure's order.", "Spin–orbit coupling is left out, which can move the gradients at and beside Hg. In our tests it moved some heavy elements' by next to nothing, and Bi's in Bi₂Se₃ by over half."], "caution": "Some of these results are doubtful; see the notes after them.", "structure": {"cell": {"a": 12.873, "b": 7.449, "c": 12.806, "beta": 109.63}, "sites": [["Hg", "4a", 0, 0.0388, 0], ["Hg", "4a", 0.1195, 0.2992, 0.3468], ["Hg", "4a", 0.3047, 0.3855, 0.6949], ["Hg", "4a", 0.3204, 0.0862, 0.0205], ["Si", "4a", 0.0555, 0.2378, 0.7596], ["Se", "4a", 0.0968, 0.4813, 0.6731], ["Se", "4a", 0.1286, 0.279, 0.946], ["Se", "4a", 0.132, 0.0056, 0.2105], ["Se", "4a", 0.3142, 0.2634, 0.5043], ["Se", "4a", 0.3704, 0.2527, 0.2171], ["Se", "4a", 0.4296, 0.2476, 0.886]], "relaxed_in": "r²SCAN+rVV10", "starting_structure": "a measured one from the Crystallography Open Database"}, "values": {"sites": {"Hg1": {"Vzz_1e21_V_per_m2": -19.2, "asymmetry": 0.9, "Vzz_axis": "at 16° to its shortest bond (to Se)", "isotope": "201Hg", "quadrupole_coupling_size_MHz": 179, "highest_NQR_line_MHz": 101}, "Hg2": {"Vzz_1e21_V_per_m2": 17.4, "asymmetry": 0.41, "Vzz_axis": "at 85° to its shortest bond (to Se)", "isotope": "201Hg", "quadrupole_coupling_size_MHz": 163, "highest_NQR_line_MHz": 83.7}, "Hg3": {"Vzz_1e21_V_per_m2": 17.8, "asymmetry": 0.42, "Vzz_axis": "at 80° to its shortest bond (to Se)", "isotope": "201Hg", "quadrupole_coupling_size_MHz": 166, "highest_NQR_line_MHz": 85.6}, "Hg4": {"Vzz_1e21_V_per_m2": -20.3, "asymmetry": 0.74, "Vzz_axis": "at 16° to its shortest bond (to Se)", "isotope": "201Hg", "quadrupole_coupling_size_MHz": 190, "highest_NQR_line_MHz": 103}, "Si": {"Vzz_1e21_V_per_m2": -0.84, "asymmetry": 0.16}, "Se1": {"Vzz_1e21_V_per_m2": -12.9, "asymmetry": 0.85}, "Se2": {"Vzz_1e21_V_per_m2": 13.3, "asymmetry": 0.76}, "Se3": {"Vzz_1e21_V_per_m2": -20.0, "asymmetry": 0.64}, "Se4": {"Vzz_1e21_V_per_m2": -8.69, "asymmetry": 0.58}, "Se5": {"Vzz_1e21_V_per_m2": -19.1, "asymmetry": 0.75}, "Se6": {"Vzz_1e21_V_per_m2": -5.27, "asymmetry": 0.23}}}, "ground_state": {"method": "r²SCAN+rVV10", "program": "dft", "energy_above_hull_meV_per_atom": 6, "magnetic_order": "none"}, "notes_on_the_results": {"notes": ["We haven't compared a gradient at Hg1, Hg2, Hg3 and Hg4 with measurement, so the known error doesn't cover it.", "Where the asymmetry is near 1, Vzz's sign and axis say little.", "The remaining notes are on the crystal's structure and ground state.", "The ground state's band edges weren't searched for again with spin–orbit coupling, so its gap with that may be too wide.", "In r²SCAN+rVV10, a gap as narrow as this crystal's is often half the real one, or less."]}, "run_times": {"this_property": ["r²SCAN+rVV10 single point with electric field gradients (22 atoms, 64 k-points): 2.7 min on 4 vCPUs (Intel Xeon)."]}}